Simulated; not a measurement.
{"formula": "Ca2ScNpN4", "space_group": "P2/m", "property": "refractive index and optical absorption", "method": {"name": "r²SCAN by independent particles, moved to HSE06's gap, without excitons, local fields, phonons or spin–orbit coupling", "program": "dft", "known_error": "In our test on PbTe, whose gap spin–orbit coupling nearly closes, this method falsely made it a solar cell of 28% efficiency."}, "notes": ["Spin–orbit coupling, which is left out, splits a partly filled f shell, and may change the gap and this spectrum markedly.", "The onsets share the error of HSE06's gap. We have no test on such magnets, and in our tests on four magnetic dioxides of actinides HSE06 missed the measured gap by 0.3 eV on average.", "The remaining notes are on the crystal's structure and ground state.", "A partly filled 5f shell has several states in r²SCAN, and a calculation can end in one that is up to 0.1 eV per atom above the lowest, with another gap and another ranking of the magnetic orders.", "The ground state's moments on neptunium are the spins alone, without the orbital moments that spin–orbit coupling brings. The real moments on neptunium, and their order, may be quite different, or they may vanish.", "r²SCAN puts the filled 5f levels of neptunium too high and the empty ones too low, so the real gap may be much wider than r²SCAN's.", "With spin–orbit coupling a gap in r²SCAN is usually too narrow, so it needn't be nearer the real one than the gap without.", "r²SCAN can choose the wrong magnetic order, or give one to a crystal that really has none."], "caution": "Some of these results are doubtful; see the notes after them.", "values": {"refractive_index_at_long_wavelengths": 2.65, "electronic_permittivity": 7.02, "refractive_index_at_589_nm": 2.8, "refractive_index_at_589_nm_by_polarisation": {"at 31° from c": 2.61, "along b": 2.9, "at 13° from a": 2.92}, "birefringence_at_long_wavelengths": 0.403, "birefringence_at_589_nm": 0.306, "abbe_number": null, "onset_of_direct_absorption_at_1_per_μm_eV": 1.7, "onset_above_band_gap_eV": 0.01, "onset_of_direct_absorption_at_10_per_μm_eV": 2.55, "direct_absorption_at_589_nm_per_μm": 5.6, "efficiency_of_an_ideal_solar_cell_0.5_μm_thick_by_direct_absorption_percent": 28.6}, "structure": {"cell": {"a": 5.737, "b": 3.445, "c": 5.887, "beta": 107.47}, "sites": [["Ca", "1a", 0, 0, 0], ["Ca", "1e", 0.5, 0.5, 0], ["Sc", "1f", 0, 0.5, 0.5], ["Np", "1g", 0.5, 0, 0.5], ["N", "2m", 0.2531, 0, 0.7093], ["N", "2n", 0.2547, 0.5, 0.2795]], "relaxed_in": "r²SCAN", "starting_structure": "a calculated one from the Alexandria database"}, "ground_state": {"method": "r²SCAN", "program": "dft", "energy_above_hull_meV_per_atom": 22, "magnetic_order": "ferromagnetic", "kind_of_order_is_decided_in_this_method": false}, "notes_on_the_results": {"notes": ["Spin–orbit coupling takes much of r²SCAN's gap, so this spectrum, which lacks it, may be far from the real one.", "Every transition is moved up by 1.55 eV, which makes the least direct gap 1.70 eV, as in HSE06. That is also its band gap, to within 0.02 eV.", "The transition across r²SCAN's least direct gap, at Γ, is weak: its Kane energy 2|p|²/m is 0.32 eV, as a mean over polarisations. The first transition at that point whose mean Kane energy is 1 eV or more lies 1.96 eV higher.", "Some polarisation reaches 1 per μm at 1.70 eV, and at 2.15 eV all of them do, a spread of 0.44 eV. The first polarisation lies along b and the last at 21° from c, 90° apart.", "Up to 9 eV, the mean ε₂, smoothed by 0.1 eV, has peaks of 1.7 at 1.9 eV, 4.3 at 2.7 eV and 7.3 at 6.3 eV.", "Light of 589 nm lies above the direct gap, so the index there is the real part of a complex one, which we haven't tested and which can change fast with the wavelength. The mean index rises by 0.4800 from 656 to 486 nm, for an Abbe number of 3.7, which doesn't count, since the crystal absorbs at or near those wavelengths.", "Sunlight (AM1.5G) offers 22.7 mA/cm² above the band gap of 1.69 eV, of which a film 500 nm thick on a mirror, with no reflection at its front, absorbs 22.2. With only the radiative loss of a perfect absorber with that gap, a film's efficiency would be 28.6%. That is as uncertain as the absorption near the edge.", "The shift exceeds the gap that it corrects, so the strength of the absorption near the edge is uncertain. Where that absorption is strong, the index is uncertain too, even at long wavelengths. In a magnet one shift for all transitions is crude, and those within an ion's own shell, which colour many such crystals, are missing. With Np, spin–orbit coupling could lower the edge by anything from almost nothing to about 1.2 eV, and no value from this spectrum is corrected for that. If p, d or f levels of Np form a band edge, spin–orbit coupling mixes them, which can brighten a weak or forbidden transition, though not one that parity forbids, and can shrink the spread between polarisations. r²SCAN misplaces the f levels of Np, so the transitions from or to them are unreliable.", "The remaining notes are on the crystal's structure and ground state.", "The magnetic order is undecided, since the lowest states are too close to rank with confidence.", "The gap depends on the order: in r²SCAN and on the same k-points, another state, with opposed spins and no net moment, has a gap that is 0.11 eV wider."]}, "run_times": {"this_property": ["HSE06 single point with band energies, 2 runs (8 atoms, 54 k-points, bands at 5 k-points, spin-polarised): 1.8 to 2.1 min each on 16 vCPUs (Intel Xeon).", "PBEsol+U single point, 3 runs (8 atoms, 45 k-points, spin-polarised): 11 to 71 s each on 4 vCPUs (Intel Xeon), summing to 1.7 min.", "PBEsol+U search for the lowest filling of the orbitals (8 atoms, 45 k-points, spin-polarised, light settings): 78 s on 4 vCPUs (Intel Xeon).", "r²SCAN single point with independent-particle optics, 2 runs (8 atoms, 392 k-points, spin-polarised): 41 s (1 k-point for the optics, 37 empty bands) and 5.4 min (52 empty bands, k·p interpolation between the k-points) on 16 vCPUs (Intel Xeon).", "Together these used 2.9 vCPU-hours."]}}